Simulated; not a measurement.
{"reaction": "Rh(allyl)(cod) + H2 → RhH(cod) + propene", "what": "Exchange of allyl in (allyl)(1,5-cyclooctadiene)rhodium with H2, in the gas", "ligands": {"allyl": "allyl", "cod": "1,5-cyclooctadiene"}, "about": "Each species is calculated as one uncharged molecule in vacuum, in its lowest form found, whatever its form in a real solid, liquid or vapour. Molecules are chosen to fill series, and some have never been made.", "series": ["Exchange of X in Rh(cod)X with H2, in the gas"], "method": {"program": "The DFT code, in Gaussian basis sets, with all electrons and scalar relativity (X2C).", "structures": "Shapes, conformers and spins were searched with the learned potential OrbMol-v2. The lowest few of each spin were then relaxed in PBE0-D3(BJ), which also gave the harmonic vibrations. That used x2c-TZVPPall on C and H, and the energies' basis on other atoms.", "energies": "Single points on those structures, each with a search for lower electronic states, in x2c-TZVPPall (quadruple zeta from K on) with added diffuse functions, and with no counterpoise correction. Open shells are unrestricted, and so is a singlet where that lowers it. Each species has the spin that is lowest in ωB97M-V, which is the main method. ωB97M(2) is a double hybrid. Its second-order term can fail badly for a partly filled d shell, above all in the first row.", "CCSD(T)": "On restricted Hartree–Fock orbitals, in x2c-TZVPPall, plus MP2's change on going to x2c-QZVPPall with added diffuse functions. Hf to Hg instead have cc-pwCVTZ-PP and cc-pwCVQZ-PP, with core potentials. The valence is correlated, with any shells just under it, and the rest is frozen. It isn't extrapolated to a complete basis.", "thermal_terms": "An ideal gas at 1 bar, of rigid rotors with PBE0-D3(BJ)'s unscaled harmonic vibrations. The entropy of modes under about 100 cm⁻¹ is damped by Grimme's formula. Only one conformer counts, so entropies and free energies of floppy molecules are rough. All the methods share these terms, and the spin–orbit shift.", "charges_and_bond_orders": "Intrinsic charges and spin populations come from the DFT code's own form of intrinsic atomic orbitals, and bond orders are Wiberg–Mayer indices in similar orbitals.", "spin_orbit_coupling": "Its shift is that of self-consistent two-component PBE0, in a triple-zeta basis with spin–orbit core potentials on heavy atoms. A light degenerate radical has its first-order lowering instead, and a free F, Cl or Br atom has its hydride's shift plus that lowering (an atom's from the DFT code's built-in PBE atom)."}, "check_against_measurements": "This reaction counts as unchecked, as the check had too few cases like it. On 30 measured exchange enthalpies (nearly all the mean, per ligand, of replacing all of a centre's halides, methyls or hydrides with HF or water), ωB97M-V is off by a mean of 5 kJ/mol (11%), and passes the marks that were set beforehand.", "check_of_the_search": "Of 139 random reactions that were searched again, with 2.5 times the effort and other random starts, 0 of 263 species and 2 of 32 saddles came out over 4 kJ/mol lower. The largest fall in a barrier was 41 kJ/mol (13%). The reaction enthalpies moved by a mean of 0.1 kJ/mol (0.04%). That leaves out 1 whose repeat hadn't ended.", "products_less_reactants": {"enthalpy_at_298_K_kJ_per_mol": {"ωB97M-V": 103.4, "PBE0-D3(BJ)": 105.3, "r²SCAN-D4": 115.8, "ωB97M(2)": 126.3, "CCSD(T)": 115.1}, "agreement": "The 5 values agree on its sign. They span 23 kJ/mol, or 22% of ωB97M-V's.", "its_parts_kJ_per_mol": {"ωB97M-V electronic energy": 90.6, "spin–orbit shift": -0.2, "PBE0-D3(BJ) zero-point energy": 17.8, "heating to 298 K": -4.9}, "PBE0-D3(BJ)_entropy_at_298_K_J_per_mol_K": 71, "ωB97M-V_Gibbs_energy_at_1_bar_kJ_per_mol": {"298 K": 82, "500 K": 68, "700 K": 56}, "D3(BJ)_dispersion's_part_of_PBE0's_value_kJ_per_mol": 14.4}, "barrier": {"path": "One step, in the reactant's spin, in which one molecule of the co-reactant binds to the centre, and passes a hydrogen to the leaving ligand's donor atom. No other mechanism was searched, and one may be faster. Oxidative addition followed by reductive elimination, a common path on a centre with d electrons to spare, wasn't searched.", "no_result": "In 32 tries the learned potential OrbMol-v2 found no saddle point that joins these reactants and products. That doesn't show that there is none."}, "species": [{"species": "Rh(allyl)(cod)", "name": "(allyl)(1,5-cyclooctadiene)rhodium", "formula": "C11H17Rh", "spin": "singlet", "spins_tried": ["singlet", "triplet"], "starts_relaxed": {"by the learned potential": 54, "by DFT, until clearly higher": 2}, "in_PBE0-D3(BJ)": {"bonds_to_the_centre": [{"ligand": "allyl", "count": 1, "binds": "by 3 of its 3 possible donor atoms", "distances_Å": {"Rh–C": [2.144, 2.148, 2.163]}, "sum_of_those_bonds'_orders": 1.18, "ligand's_intrinsic_charge_e": -0.32}, {"ligand": "cod", "count": 1, "binds": "by 4 of its 4 possible donor atoms", "distances_Å": {"Rh–C": [2.136, 2.141, 2.152, 2.157]}, "sum_of_those_bonds'_orders": 1.74, "ligand's_intrinsic_charge_e": -0.21}], "angles_degrees": {"allyl–Rh–cod": [166]}, "centre's_charge_e": {"intrinsic": 0.53, "Bader": 0.4}, "dipole_moment_D": 0.76, "highest_filled_level_eV": -5.81, "orbital_gap_eV": 4.94, "zero_point_energy_kJ_per_mol": 664.0, "entropy_at_298_K_J_per_mol_K": 444, "strongest_harmonic_infrared_bands_[cm⁻¹,km/mol]": [[3011, 102], [3067, 96], [3100, 47], [3160, 52], [3213, 29]], "atoms_Å": "Rh 0.000 0.000 0.000; C -0.351 -1.128 -1.789; C 0.451 -1.900 -0.929; C 1.630 -1.337 -0.411; H -1.329 -1.489 -2.083; H 0.131 -0.462 -2.504; H 0.037 -2.791 -0.467; H 2.220 -0.670 -1.041; H 2.189 -1.860 0.354; C -1.020 -0.091 2.789; C -2.206 0.524 2.035; C -2.025 0.492 0.535; C -1.478 1.535 -0.207; C -0.941 2.821 0.361; C -0.056 2.615 1.597; C 0.729 1.324 1.539; C 0.305 0.126 2.111; H -0.990 0.290 3.819; H -1.172 -1.170 2.870; H -2.372 1.553 2.359; H -3.114 -0.023 2.297; H -2.649 -0.219 0.002; H -1.733 1.574 -1.264; H -1.758 3.519 0.589; H -0.347 3.301 -0.420; H -0.658 2.640 2.508; H 0.639 3.453 1.680; H 1.796 1.428 1.360; H 1.067 -0.604 2.366"}}, {"species": "H2", "name": "hydrogen", "formula": "H2", "smiles": "[H][H]", "spin": "singlet"}, {"species": "RhH(cod)", "name": "(1,5-cyclooctadiene)hydridorhodium", "formula": "C8H13Rh", "spin": "singlet", "spins_tried": ["singlet", "triplet"], "starts_relaxed": {"by the learned potential": 46, "by DFT, until clearly higher": 3}, "in_PBE0-D3(BJ)": {"bonds_to_the_centre": [{"ligand": "H", "count": 1, "distances_Å": {"Rh–H": 1.595}, "bond_order": 0.71, "relaxed_force_constant_N_per_m": 213, "ligand's_intrinsic_charge_e": -0.27}, {"ligand": "cod", "count": 1, "binds": "by 4 of its 4 possible donor atoms", "distances_Å": {"Rh–C": [2.041, 2.046, 2.176, 2.211]}, "sum_of_those_bonds'_orders": 2.0, "ligand's_intrinsic_charge_e": -0.14}], "angles_degrees": {"H–Rh–cod": [134]}, "centre's_charge_e": {"intrinsic": 0.41, "Bader": 0.33}, "dipole_moment_D": 2.06, "highest_filled_level_eV": -5.74, "orbital_gap_eV": 4.31, "zero_point_energy_kJ_per_mol": 498.9, "entropy_at_298_K_J_per_mol_K": 381, "strongest_harmonic_infrared_bands_[cm⁻¹,km/mol]": [[1959, 346], [3011, 42], [3020, 39], [3070, 53], [3101, 34]], "atoms_Å": "Rh 0.000 0.000 0.000; H -0.154 -1.515 -0.474; C 1.824 0.113 2.304; C 1.391 1.584 2.217; C 0.240 1.797 1.267; C 0.396 2.139 -0.062; C 1.714 2.304 -0.773; C 2.707 1.165 -0.500; C 2.021 -0.168 -0.271; C 1.648 -0.645 1.017; H 2.864 0.045 2.652; H 1.221 -0.392 3.063; H 2.232 2.210 1.912; H 1.106 1.931 3.213; H -0.737 1.959 1.717; H -0.465 2.572 -0.571; H 1.506 2.340 -1.844; H 2.171 3.269 -0.520; H 3.337 1.403 0.361; H 3.385 1.079 -1.351; H 2.224 -0.923 -1.024; H 1.611 -1.724 1.145"}}, {"species": "propene", "name": "propene", "formula": "C3H6", "smiles": "C=CC", "spin": "singlet"}], "run_times": ["search over shapes, conformers and spins, with the learned potential OrbMol-v2, 4 runs (2 to 29 atoms): 10 to 453 s each on 4 vCPUs (AMD EPYC).", "PBE0-D3(BJ) relaxations and vibrations, in the DFT code (29 atoms): 260 s on 16 vCPUs (AMD EPYC).", "single points in four functionals, with PBE0's charges and bond orders, in the DFT code (29 atoms): 166 s on 16 vCPUs (AMD EPYC).", "PBE0-D3(BJ) relaxations and vibrations, in the DFT code, 2 runs (2 to 9 atoms): 3 to 12 s each on 4 vCPUs (AMD EPYC).", "single points in four functionals, with PBE0's charges and bond orders, in the DFT code, 2 runs (2 to 9 atoms): 10 to 27 s each on 4 vCPUs (AMD EPYC).", "PBE0-D3(BJ) relaxations and vibrations, in the DFT code (22 atoms): 546 s on 8 vCPUs (AMD EPYC).", "single points in four functionals, with PBE0's charges and bond orders, in the DFT code (22 atoms): 552 s on 8 vCPUs (AMD EPYC).", "PBE0 single points without and with spin–orbit coupling, in the DFT code, 2 runs (22 to 29 atoms): 22 to 24 s each on 8 vCPUs (AMD EPYC).", "CCSD(T) in a triple-zeta basis, and MP2 in a quadruple-zeta one, in the DFT code (29 atoms): 66 s on one H200.", "PBE0 single points without and with spin–orbit coupling, in the DFT code, 2 runs (2 to 9 atoms): 3 to 4 s each on 4 vCPUs (AMD EPYC).", "CCSD(T) in a triple-zeta basis, and MP2 in a quadruple-zeta one, in the DFT code (2 atoms): 3 s on 4 vCPUs (AMD EPYC).", "CCSD(T) in a triple-zeta basis, and MP2 in a quadruple-zeta one, in the DFT code (22 atoms): 533 s on 32 vCPUs (AMD EPYC).", "CCSD(T) in a triple-zeta basis, and MP2 in a quadruple-zeta one, in the DFT code (9 atoms): 7 s on 8 vCPUs (AMD EPYC).", "search for the saddle point, with the learned potential OrbMol-v2 (31 atoms): 2,024 s on 4 vCPUs (AMD EPYC)."]}